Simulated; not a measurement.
{"formula": "Bi2Te3", "space_group": "R-3m", "property": "a dopant's or impurity's charge states, levels and formation energy", "of": {"defect": "Cr on Bi's site"}, "series": ["Guests on Bi's site in Bi2Te3 (R-3m)", "Cr on Bi's site in different crystals"], "results": {"r²SCAN+rVV10": {"method": {"name": "r²SCAN+rVV10 supercell at one k-point, searched from several starting structures in PBEsol, corrected for its size, and set against HSE06's band edges, with the energies of the states that are stable or nearly so from a larger supercell of 95 atoms at four k-points", "program": "VASP 6.6.1 for the supercells and the alignment of the band edges, and our DFT code for the host's permittivities, gap in HSE06 and competing phases, with our own scripts for the search, the relaxations and the size correction", "known_error": "As it's run here, against 45 measured levels of 3d metals on a site (19 in Si or Ge), this method was 0.21 eV off on average, or 17% of the gap (101% at worst), and mostly too high, where guessing mid-gap is 24% off. Any that it didn't find in the gap (8) count as at its edge. That missed our pass mark, since it often mistook the change from one guest to another. As it's run here, 30 levels of 3d metals were 0.19 eV from measured ones on average, or 22% of their mean depth, and mostly too high. Any that it didn't find in the gap (1) count as at its edge. For impurities of all sorts it missed our pass mark in Ge, since it lacked over a fifth of the levels and it often mistook the change from one guest to another: 29 levels were 24% of the gap off on average, and mostly too high. The tests of the method as it's run here weren't blind: the calculation, and our rules for which values count, were refined after results on those cases had been seen, though nothing was fitted to them. With earlier builds and no larger supercell, a blind test passed our mark on 28 levels of Ti to Cu, nearly all in tetrahedral semiconductors, whose depths were 0.18 eV from measured ones on average (21% of the mean depth), though both in gaps of over 3.5 eV were 0.8 eV too high. Formation energies were checked only for 8 interstitial 3d metals in Si, and were 0.43 eV (16%) from measured ones on average, and mostly too low.", "formation_energies": "They are VASP's, all lowered by 0.01 eV, which is our DFT code's difference from it on single points at a charge of 0, each with its own elements. That is because VASP's PAW files here are lighter."}, "values": {"host_band_gap_in_HSE06_eV": 0.84, "stable_charges": [0, -1], "transition_levels": [{"charges": "0/-1", "above_valence_band_eV": 0.81, "below_conduction_band_eV": 0.03}], "formation_energy_with_fermi_level_at_valence_band_top_eV": {"0": 0.49, "-1": 1.3, "-2": 2.39}, "formation_energy_with_fermi_level_in_mid_gap_eV": 0.49, "growth_for_these_energies": {"favours_the_defect": "most", "chemical_potentials_from_elements_at_0_K_eV": {"Cr": -0.48, "Bi": -0.01}, "in_equilibrium_with": ["solid Cr₂Te₃ from the Materials Project"]}, "unpaired_electrons": {"0": 3, "-1": 4}}, "bader_charges": {"method": "Bader's partition of r²SCAN+rVV10's density in our DFT code, on VASP's structures and spins, in units of e. They are usually much smaller than formal charges.", "by_the_cell's_charge": {"0": {"guest": 1.05, "atom_that_it_replaces": 0.75, "nearest_neighbours": [{"element": "Te", "count": 6, "mean_charge": -0.59, "in_the_perfect_crystal": -0.54}]}, "−1": {"guest": 0.96, "atom_that_it_replaces": 0.75, "nearest_neighbours": [{"element": "Te", "count": 6, "mean_charge": -0.62, "in_the_perfect_crystal": -0.54}]}}}, "second_code": {"method": "Our DFT code repeated the stable states in r²SCAN+rVV10 as single points on VASP's structures and spins, with its own PAW files and its own energies of the elements. It then searched each for a lower electronic state, with the spin free and the atoms held. The structures, the band edges, any change in a larger supercell and any hydrogen-like estimate are taken from the first calculation, so those aren't checked.", "levels_above_valence_band": {"(0/−1)": {"VASP_eV": 0.81, "dft_eV": 0.84, "difference_as_percent_of_the_gap": 3.2}}, "formation_energy_from_the_elements_in_mid_gap": {"VASP_eV": 0.03, "dft_eV": 0.01}, "search_by_charge": {"0": "It found no state more than 0.05 eV lower.", "−1": "It found no state more than 0.05 eV lower."}}}, "HSE06": {"method": {"name": "HSE06 supercell at one k-point, with the atoms relaxed from where r²SCAN+rVV10 left them after a search in PBEsol, and corrected for its size, with r²SCAN+rVV10's changes of energy in a larger supercell of 95 atoms at four k-points", "program": "Our DFT code, after the semilocal runs in VASP 6.6.1, with our own scripts for the search, the relaxations and the size correction", "known_error": "As it's run here, against 45 measured levels of 3d metals on a site (19 in Si or Ge), this method was 0.18 eV off on average, or 16% of the gap (101% at worst), where guessing mid-gap is 24% off. Any that it didn't find in the gap (7) count as at its edge. That missed our pass mark, since it often mistook the change from one guest to another. As it's run here, 30 levels of 3d metals were 0.18 eV from measured ones on average, or 21% of their mean depth. Any that it didn't find in the gap (5) count as at its edge. For impurities of all sorts it missed our pass mark in Ge, since it lacked over a fifth of the levels and it often mistook the change from one guest to another: 30 levels were 24% of the gap off on average, and mostly too high. The tests of the method as it's run here weren't blind: the calculation, and our rules for which values count, were refined after results on those cases had been seen, though nothing was fitted to them."}, "values": {"host_band_gap_eV": 0.86, "stable_charges": [0, -1], "transition_levels": [{"charges": "0/-1", "above_valence_band_eV": 0.6, "below_conduction_band_eV": 0.27}], "capture_of_a_carrier": {"check_of_the_relaxation_energy": {"method": "r²SCAN+rVV10 in VASP, on its own structures, corrected for each cell's size", "in_the_first_supercell_at_one_k_point_eV": 0.2, "in_95_atoms_with_four_k_points_eV": 0.24}, "charge_before": -1, "captures": "hole", "zero_phonon_line_eV": 0.6, "relaxation_energy_eV": 0.36, "mean_phonon_energy_meV": 10, "huang_rhys_factor": 37.0, "classical_barrier_to_nonradiative_capture_eV": 0.04, "emission_peak_if_radiative_eV": null, "emission_width_at_300_K_eV": null}}}, "DD-RSH-CAM": {"method": {"name": "DD-RSH-CAM supercell at one k-point, with the atoms relaxed from where r²SCAN+rVV10 left them after a search in PBEsol, and corrected for its size, with r²SCAN+rVV10's changes of energy in a larger supercell of 95 atoms at four k-points", "program": "Our DFT code, after the semilocal runs in VASP 6.6.1, with our own scripts for the search, the relaxations and the size correction", "known_error": "As it's run here, against 42 measured levels of 3d metals on a site (19 in Si or Ge), this method was 0.23 eV off on average, or 19% of the gap (89% at worst), where guessing mid-gap is 24% off. Any that it didn't find in the gap (7) count as at its edge. That missed our pass mark, since it often mistook the change from one guest to another. It gave no value for 3 more. As it's run here, 27 levels of 3d metals were 0.44 eV from measured ones on average, or 51% of their mean depth. We count that as a miss. Any that it didn't find in the gap (7) count as at its edge. It gave no value for 3 more, which may be the harder ones. For impurities of all sorts it missed our pass mark in Ge, since it lacked over a fifth of the levels and it often mistook the change from one guest to another: 30 levels were 23% of the gap off on average, and mostly too high. The tests of the method as it's run here weren't blind: the calculation, and our rules for which values count, were refined after results on those cases had been seen, though nothing was fitted to them."}, "values": {"host_band_gap_eV": 0.7, "stable_charges": [0, -1], "transition_levels": [{"charges": "0/-1", "above_valence_band_eV": 0.15, "below_conduction_band_eV": 0.55}]}}}, "agreement": "The functionals r²SCAN+rVV10, HSE06 and DD-RSH-CAM agree that this defect can turn negative (an acceptor level), and that it is stable at a charge of 0 and −1. A level counts here however deep it is, and needn't dope the crystal. The one level that can be compared is (0/−1): r²SCAN+rVV10, HSE06 and DD-RSH-CAM put it 96%, 70% and 21% of the way up their gaps, and differ by 75% of the gap. These results aren't independent: the hybrids start from r²SCAN+rVV10's structures and spins, or from each other's, and try no other charge, and r²SCAN+rVV10 takes HSE06's band edges.", "formation_energy_from_the_elements_in_mid_gap": {"about": "The guest comes from its element at 0 K, and any atom that it replaces returns to its own, so no compound limits their chemical potentials. The Fermi level is in the middle of HSE06's gap, and each method has its own lowest charge there. The elements have r²SCAN's structures and magnetic orders in each method, but for weak moments and moves worth under 0.05 eV, and any change that r²SCAN found in a larger supercell is added in each. Unless it's noted otherwise, the r²SCAN and rev-vdW-DF2 values are VASP's, shifted by our DFT code's difference from it on single points in r²SCAN. The HSE06 value comes from the same code and supercells as its levels, with no dispersion forces. The rev-vdW-DF2 value comes from single points in VASP on r²SCAN's structures and spins, at each charge within 0.5 eV of the lowest in r²SCAN. HSE06's and rev-vdW-DF2's formation energies haven't been checked against measurements. HSE06's value rests on elemental Cr, and a hybrid is poorly suited to a magnetic metal.", "r²SCAN+rVV10": {"program": "VASP, shifted towards our DFT code", "charge": 0, "energy_eV": 0.01}, "HSE06": {"program": "our DFT code", "charge": 0, "energy_eV": -0.33, "by_charge_with_fermi_level_at_valence_band_top_eV": {"0": -0.33, "−1": 0.27}}, "rev-vdW-DF2": {"program": "VASP, shifted towards our DFT code", "charge": 0, "energy_eV": 0.6}, "agreement": {"on_the_sign": "they disagree", "spread_eV": 0.93, "spread_as_percent_of_the_mean_size": 297}}, "explaining_quantities": {"about": "These are for the first supercell, and the charges that came out stable, except those whose energy is only an estimate. Each functional relaxes from the last one's structure, and stops once it's predicted to gain under 8 meV more (16 in r²SCAN, after its first step), so distances may be a few hundredths of an Å off its own minimum, or still the last one's. One k-point can split bonds that should be equal, by as much as 6% for a soft centre in a narrow gap, and so a splitting of that size doesn't show a real distortion. A guest's move off its site may be false too. Orbitals are Kohn–Sham ones at the supercell's one k-point, which misses the band edges, and count from that functional's own valence-band top with no correction for the cell's charge, so they aren't transition levels. The nearest atoms needn't all be bonded.", "host_band_edges_on_r²SCAN+rVV10's_structure_with_the_mean_potentials_aligned": {"r²SCAN+rVV10": {"valence_band_top_eV": 0.0, "conduction_band_bottom_eV": 0.66}, "HSE06": {"valence_band_top_eV": -0.18, "conduction_band_bottom_eV": 0.66}}, "host_static_permittivity_in_r²SCAN_principal_values": [23.5, 102.9, 102.9], "r²SCAN+rVV10": {"moments_and_shares": "within VASP's atomic spheres", "nearest_atoms_of_the_replaced_atom_Å": {"Te": [3.05, 3.08, 3.11, 3.25, 3.27, 3.28]}, "by_charge": {"0": {"nearest_atoms_Å": {"Te": [2.8, 2.8, 2.83, 2.86, 2.87, 2.88]}, "guest_off_its_site_Å": 0.31, "largest_move_of_a_host_atom_Å": 0.49, "the_cell's_moment_μB": 3, "moment_on_the_guest_μB": 3.03, "highest_filled_orbital": {"eV": -0.24, "percent_on_the_guest": 3}, "lowest_empty_orbital": {"eV": 0.65, "percent_on_the_guest": 48}}, "-1": {"nearest_atoms_Å": {"Te": [2.82, 2.84, 2.88, 2.92, 2.97, 3.09]}, "guest_off_its_site_Å": 0.22, "largest_move_of_a_host_atom_Å": 0.42, "the_cell's_moment_μB": 4, "moment_on_the_guest_μB": 3.4, "highest_filled_orbital": {"eV": 0.42, "percent_on_the_guest": 56}, "lowest_empty_orbital": {"eV": 0.92, "percent_on_the_guest": 51}}}}, "HSE06": {"moments_and_shares": "Hirshfeld's and Voronoi's, in our DFT code", "nearest_atoms_of_the_replaced_atom_Å": {"Te": [3.05, 3.07, 3.09, 3.25, 3.27, 3.27]}, "by_charge": {"0": {"nearest_atoms_Å": {"Te": [2.8, 2.8, 2.83, 2.86, 2.87, 2.88]}, "guest_off_its_site_Å": 0.32, "largest_move_of_a_host_atom_Å": 0.5, "the_cell's_moment_μB": 3, "moment_on_the_guest_μB": 3.43, "highest_filled_orbital": {"eV": -0.24, "percent_on_the_guest": 1}, "lowest_empty_orbital": {"eV": 1.0, "percent_on_the_guest": 32}}, "-1": {"nearest_atoms_Å": {"Te": [2.85, 2.87, 2.91, 2.92, 3.06, 3.21]}, "guest_off_its_site_Å": 0.21, "largest_move_of_a_host_atom_Å": 0.36, "the_cell's_moment_μB": 4, "moment_on_the_guest_μB": 3.89, "highest_filled_orbital": {"eV": -0.08, "percent_on_the_guest": 26}, "lowest_empty_orbital": {"eV": 1.42, "percent_on_the_guest": 16}}}}, "DD-RSH-CAM": {"moments_and_shares": "Hirshfeld's and Voronoi's, in our DFT code", "nearest_atoms_of_the_replaced_atom_Å": {"Te": [3.05, 3.08, 3.11, 3.25, 3.27, 3.28]}, "by_charge": {"0": {"nearest_atoms_Å": {"Te": [2.82, 2.83, 2.85, 2.88, 2.89, 2.9]}, "guest_off_its_site_Å": 0.31, "largest_move_of_a_host_atom_Å": 0.48, "the_cell's_moment_μB": 3, "moment_on_the_guest_μB": 3.56, "highest_filled_orbital": {"eV": -0.28, "percent_on_the_guest": 1}, "lowest_empty_orbital": {"eV": 0.83, "percent_on_the_guest": 31}}, "-1": {"nearest_atoms_Å": {"Te": [2.9, 2.91, 2.95, 2.96, 3.09, 3.22]}, "guest_off_its_site_Å": 0.2, "largest_move_of_a_host_atom_Å": 0.33, "the_cell's_moment_μB": 4, "moment_on_the_guest_μB": 3.92, "highest_filled_orbital": {"eV": -0.29, "percent_on_the_guest": 2}, "lowest_empty_orbital": {"eV": 1.28, "percent_on_the_guest": 1}}}}}, "structure": {"host": {"relaxed_in": "r²SCAN+rVV10", "relaxed_by": "our DFT code", "cell": {"a": 4.395, "c": 31.38}, "sites": [["Bi", "6c", 0, 0, 0.3984], ["Te", "3a", 0, 0, 0], ["Te", "6c", 0, 0, 0.2137]], "starting_structure": "a measured one from the Crystallography Open Database"}, "defect_in_r²SCAN+rVV10": {"supercell_vectors_Å": [[-10.987, 3.806, 0.0], [-2.197, 6.344, -10.46], [-2.197, -8.881, -10.46]], "the_16_nearest_atoms_from_the_guest_by_charge_Å": {"0": [["Te", -1.91, -1.12, 1.72], ["Te", 1.9, -1.11, 1.73], ["Te", -0.01, 2.19, 1.78], ["Te", -2.0, 1.16, -1.67], ["Te", 2.03, 1.21, -1.63], ["Te", 0.0, -2.34, -1.68], ["Bi", -4.34, 0.02, 0.27], ["Bi", 4.35, 0.02, 0.28], ["Bi", -2.2, 3.76, 0.3], ["Bi", -2.16, -3.78, 0.26], ["Bi", 2.18, 3.77, 0.31], ["Bi", 2.19, -3.77, 0.26], ["Bi", -2.17, -1.24, -3.85], ["Bi", 0.0, 2.57, -3.81], ["Bi", 2.22, -1.26, -3.83], ["Te", -4.38, -2.53, -1.79]], "-1": [["Te", 1.98, -1.11, 1.68], ["Te", 0.03, 2.24, 1.75], ["Te", -1.97, 1.18, -1.74], ["Te", 0.06, -2.32, -1.77], ["Te", -2.03, -1.22, 1.79], ["Te", 2.17, 1.28, -1.79], ["Bi", -4.29, 0.0, 0.21], ["Bi", -2.12, -3.74, 0.21], ["Bi", -2.14, 3.75, 0.23], ["Bi", 2.24, -3.74, 0.17], ["Bi", 2.21, 3.77, 0.22], ["Bi", 4.39, 0.02, 0.19], ["Bi", -2.12, -1.23, -3.91], ["Bi", 0.05, 2.58, -3.89], ["Bi", 2.29, -1.23, -3.91], ["Te", -4.33, -2.51, -1.86]]}}}, "notes": {"on all the methods": ["Charges from +3 to −3 were calculated, in a supercell of 50 atoms whose images lie 11.6 Å apart. There, at one mean-value k-point, away from Γ, VASP relaxed 73 defect structures with PBEsol, and then, with r²SCAN+rVV10, the best at each charge that the defect held. A relaxation stops, often at its first step in the second functional, once it is predicted to gain under 4 meV more in the first or 8 meV in the second (16 after its first step), and that gain is counted. One that runs out of steps may have up to 50 meV left. The size correction (after Kumagai and Oba) uses a static permittivity of 23 to 103 by axis. Of the structures in PBEsol, 12 began from random distortions, at charges of 0, −1 and −2. Where PBEsol left other forms near the best there, the lowest few were relaxed in r²SCAN+rVV10 too. That stage found no clearly lower state that is counted.", "Only the nearest neighbours are listed, so longer bonds may be left out.", "Every value leaves out spin–orbit coupling, which in r²SCAN+rVV10 narrows the host's gap by 0.60 eV (88%).", "The host was relaxed with its symmetry kept. On a coarser k-mesh that both codes took, VASP's gap with the supercell's PAW files differs from our DFT code's in HSE06 by −0.060 eV (−7.1%), and in DD-RSH-CAM by −0.023 eV (−3.4%). The conduction-band bottom is set by our DFT code's gap, so depths below it from VASP's cells would change by as much against VASP's own.", "DD-RSH-CAM's share of exact exchange comes from the electronic permittivity in r²SCAN, and wasn't made self-consistent. Fitted to the screening in the random-phase approximation on r²SCAN's bands, its inverse range is 1.16 Å⁻¹.", "Spin–orbit coupling closes the host's gap in r²SCAN, or nearly does, and may invert its bands, so that gap's change may understate how far the edges move.", "The search can still miss a lower structure. In 91 settled defects of a random sample, twelve further random starting structures at each charge that they held lowered the least energy at some Fermi level by over 0.1 eV in 11, in r²SCAN's first supercell. The median of those falls was 0.4 eV (17% of the gap), and the largest 1.9 eV. Counting unstable charges too, 27 of 424 states fell by over 0.1 eV. This record's values include no such further random structures.", "To scale any error here, 0.1 eV is 12% of this crystal's gap in HSE06. The tests and other runs of ours that the methods' notes cite mostly used earlier builds of the programs."], "on r²SCAN+rVV10": ["Aligned by the mean electrostatic potential, HSE06's valence-band top lies 0.18 eV below r²SCAN+rVV10's, and its conduction-band bottom level with r²SCAN+rVV10's, whose gap is 0.66 eV with the supercell's settings. Unless it is said below, a deep level stays put while those edges move, so its depth changes by that edge's shift.", "With r²SCAN+rVV10, VASP also relaxed the states that are stable or nearly so in a larger supercell, of 95 atoms whose images lie 15.2 Å apart, and corrected them likewise. That changed their energies by −0.33 eV at 0, −0.17 eV at −1 and −0.12 eV at −2. In that cell they and the perfect crystal were last relaxed with four k-points in place of one, which by itself changed their energies by up to 0.24 eV, except that a state with a trapped or a widely spread carrier kept one, and takes that change from a state without it. The results include those changes, while the structures are the first cell's. Any other charge takes the change of the nearest one that was repeated. Counting from the valence-band top, the first cell alone gave (0/−1) at 0.66 eV. A still larger cell might move (0/−1) and the formation energy by up to as much again, either way.", "At a charge of 0, with three unpaired electrons and 84% of the atoms' spin on one Cr, it has 6 Te at 2.80 to 2.88 Å, where Bi had 6 Te at 3.06 to 3.26 Å, and lies 0.3 Å off the site. At a charge of −1, with four unpaired electrons and 86% of the atoms' spin on one Cr, it has 6 Te at 2.82 to 3.09 Å, where Bi had 6 Te at 3.06 to 3.26 Å.", "Where Cr has a partly filled d or f shell, its levels are less sure, since r²SCAN misplaces such a shell.", "No formation energy is given at a charge of +3 or −3, where the spin that lay lowest in PBEsol had some of its charge in a band, so that the one that was kept may be an excited state.", "At a charge of −2, where it isn't stable, the last carriers may be the band's own, which only so small a cell holds near the defect. The level (0/−1) lies so near the conduction-band bottom that the charge −1 may not be stable.", "The chemical potentials rest on energies at 0 K in r²SCAN+rVV10, by our DFT code, of the elements, the host and any competing phases, each relaxed within its symmetry and searched for lower magnetic states in small cells. Those phases were picked from lists of known and predicted crystals by earlier calculations and learned potentials' estimates, so one may have been missed. Unmeasured cells that seem to be only the host with a little of the guest weren't counted.", "The formation energy depends only on the difference between the two chemical potentials, and other pairs may give the same."], "on HSE06": ["Our DFT code then relaxed the perfect cell and seven of the defect's structures in HSE06, on the same lattice but without dispersion forces. The perfect cell's atoms moved by up to 0.03 Å, which gained 0.03 eV, and the defect's structures were given the same moves beforehand. The valence-band top and the gap of 0.86 eV are HSE06's by our DFT code for the crystal's own cell, whose atoms were relaxed likewise, but on a k-mesh and with its symmetry kept. That widened the gap by 0.02 eV.", "At each structure's end our DFT code searched for a lower electronic state, with the net spin free. The atoms were held in that search, so it can miss a state that is lower only once they have moved. At a charge of +3 it found a state 2.08 eV lower, with a net moment of 2.0 μB, which isn't counted, since a carrier is in a band or a wide orbital there, which gains too much by exchange with itself in so small a cell.", "With r²SCAN+rVV10, VASP also relaxed the states that are stable or nearly so in a larger supercell, of 95 atoms whose images lie 15.2 Å apart, and corrected them likewise. That changed their energies by −0.33 eV at 0, −0.17 eV at −1 and −0.12 eV at −2. In that cell they and the perfect crystal were last relaxed with four k-points in place of one, which by itself changed their energies by up to 0.24 eV, except that a state with a trapped or a widely spread carrier kept one, and takes that change from a state without it. HSE06 wasn't run in that cell, and its energies at those charges are given the same changes. A still larger cell might move a level by up to as much again, either way. Any other charge takes the change of the nearest one that was repeated.", "As the Fermi level rises through the gap, the defect's charge goes from 0 to −1. (0/−1) lies 0.60 eV above the valence-band top and 0.27 eV below the conduction-band bottom. No positive state was found to be stable in the gap.", "Counting from the valence-band top, the study from r²SCAN+rVV10's energies, in HSE06's gap of 0.84 eV on r²SCAN's structure, has (0/−1) at 0.81 eV.", "At a charge of 0, with three unpaired electrons and 85% of the atoms' spin on one Cr, it has 6 Te at 2.80 to 2.88 Å, where Bi had 6 Te at 3.05 to 3.25 Å, and lies 0.3 Å off the site. At a charge of −1, with four unpaired electrons and 92% of the atoms' spin on one Cr, it has 6 Te at 2.85 to 3.21 Å, where Bi had 6 Te at 3.05 to 3.25 Å.", "In HSE06 some of the charge is in a band at a charge of −3, so that state is left out.", "The defect's own relaxation in HSE06 gained 0.19 eV at +3, 0.02 eV at 0, 0.06 eV at −1 and 0.06 eV at −2.", "At a charge of −1 the defect can capture a hole from the valence-band top, which frees 0.60 eV. The atoms then move, by 5.9 amu^½ Å in mass-weighted distance, and give 0.36 eV to phonons, so the emission peaks at 0.24 eV. Of that relaxation, 0.05 eV is the correction for the cell's size, mostly for the ions' polarisation beyond it. The motion and its forces are only those within the cell. By the forces that set off that motion, the phonons' mean energy is 10 meV, and so the Huang–Rhys factor is 37. That makes the band 0.14 eV wide at half its height in the cold, and 0.32 eV at 300 K. The two states' parabolas cross 0.04 eV up, which is the classical barrier to capture without light. Any error in HSE06's gap passes into these energies. Stiff modes rule the phonons' mean energy, so the Huang–Rhys factor is a lower bound. This isn't the light of a transition within Cr's own d or f shells, which wasn't calculated. By these energies so much of what the capture frees goes to phonons that it would hardly give light, so its peak and width are only for information. This hybrid's light, as it's calculated here, wasn't checked against measurement.", "Where Cr has a partly filled d or f shell, its levels are less sure, since its starting structures and spins come from semilocal functionals, and a hybrid too can misplace such a shell."], "on DD-RSH-CAM": ["Our DFT code then relaxed the perfect cell and seven of the defect's structures in DD-RSH-CAM, on the same lattice but without dispersion forces. The perfect cell's atoms hardly moved. The valence-band top and the gap of 0.70 eV are DD-RSH-CAM's by our DFT code for the crystal's own cell, whose atoms were relaxed likewise, but on a k-mesh and with its symmetry kept. That hardly changed the gap. DD-RSH-CAM's share of exact exchange falls from 100% at short range to 4% at long range, which is the inverse of the crystal's electronic permittivity, and is half way between at 0.4 Å.", "At each structure's end our DFT code searched for a lower electronic state, with the net spin free. The atoms were held in that search, so it can miss a state that is lower only once they have moved. For the states that count it found none more than 0.03 eV lower.", "With r²SCAN+rVV10, VASP also relaxed the states that are stable or nearly so in a larger supercell, of 95 atoms whose images lie 15.2 Å apart, and corrected them likewise. That changed their energies by −0.33 eV at 0, −0.17 eV at −1 and −0.12 eV at −2. In that cell they and the perfect crystal were last relaxed with four k-points in place of one, which by itself changed their energies by up to 0.24 eV, except that a state with a trapped or a widely spread carrier kept one, and takes that change from a state without it. DD-RSH-CAM wasn't run in that cell, and its energies at those charges are given the same changes. A still larger cell might move a level by up to as much again, either way. Any other charge takes the change of the nearest one that was repeated.", "As the Fermi level rises through the gap, the defect's charge goes from 0 to −1. (0/−1) lies 0.15 eV above the valence-band top and 0.55 eV below the conduction-band bottom. No positive state was found to be stable in the gap.", "Counting from the valence-band top, the study from r²SCAN+rVV10's energies, in HSE06's gap of 0.8 eV, has (0/−1) at 0.81 eV. That puts (0/−1) 0.03 eV below HSE06's conduction-band bottom.", "At a charge of 0, with three unpaired electrons and 84% of the atoms' spin on one Cr, it has 6 Te at 2.82 to 2.90 Å, where Bi had 6 Te at 3.06 to 3.26 Å, and lies 0.3 Å off the site. At a charge of −1, with four unpaired electrons and 94% of the atoms' spin on one Cr, it has 6 Te at 2.90 to 3.22 Å, where Bi had 6 Te at 3.06 to 3.26 Å.", "In DD-RSH-CAM some of the charge is in a band at a charge of +3 and −3, so those are left out.", "The defect's own relaxation in DD-RSH-CAM gained 0.03 eV at 0, 0.09 eV at −1 and 0.10 eV at −2.", "Where Cr has a partly filled d or f shell, its levels are less sure, since its starting structures and spins come from semilocal functionals, and a hybrid too can misplace such a shell."]}, "run_times": ["HSE06 single point, with a search for lower states, in our DFT code, 2 runs (50 atoms): 509 to 826 s each on 8 vCPUs (Intel Xeon).", "HSE06 relaxation, with a search for lower states, in our DFT code, 8 runs (50 atoms): 971 to 3,490 s each on 8 vCPUs (Intel Xeon).", "HSE06 band edges of the host in our DFT code (5 atoms): 69 s on 16 vCPUs (Intel Xeon).", "HSE06 relaxation of the host's own cell in our DFT code (5 atoms): 56 s on 8 vCPUs (Intel Xeon).", "HSE06 band edges of the host in our DFT code (5 atoms): 27 s on 8 vCPUs (Intel Xeon).", "DD-RSH-CAM single point, with a search for lower states, in our DFT code (50 atoms): 1,260 s on 8 vCPUs (Intel Xeon).", "DD-RSH-CAM relaxation, with a search for lower states, in our DFT code, 8 runs (50 atoms): 268 to 10,511 s each on 8 vCPUs (AMD EPYC, Intel Xeon).", "DD-RSH-CAM band edges of the host in our DFT code (5 atoms): 81 s on 16 vCPUs (Intel Xeon).", "DD-RSH-CAM relaxation of the host's own cell in our DFT code (5 atoms): 15 s on 8 vCPUs (AMD EPYC).", "HSE06 single point of a reference in our DFT code, 2 runs (2 atoms): 22 to 29 s each on 8 vCPUs (AMD EPYC).", "r²SCAN+rVV10 single point, with a search for lower states, in our DFT code, 3 runs (50 atoms): 127 to 376 s each on 8 vCPUs (Intel Xeon).", "r²SCAN+rVV10 single point of a reference in our DFT code, 2 runs (2 atoms): 6 to 7 s each on 8 vCPUs (AMD EPYC, Intel Xeon)."]}